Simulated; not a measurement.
{"formula": "Ni31Si12", "space_group": "P321", "property": "surface energy and work function", "of": {"face": "(1 0 -1 0)", "termination": "Ni, with Ni2Si at 0.31 Å beneath it as cut"}, "method": {"name": "r²SCAN on a slab", "program": "dft", "known_error": "In our r²SCAN tests, work functions were 0.2 eV too low on average and up to 0.7 (37 faces of 16 crystals), and five elements' mean surface energies within 21% of measurement; compounds' are untested."}, "notes": ["The slab has no spin, so any moment that Ni would take up at the face is left out.", "The surface stress is rough: in our test on one face of a metal, it went from 0.8 to 1.9 N/m with the mesh and the thickness.", "The cut breaks 29.9 Ni–Ni (2.49 to 2.74 Å) and 29.9 Ni–Si (2.22 to 2.46 Å) bonds per nm², for the two new faces together.", "The slab is bare and stoichiometric. A learned potential (PET-OMat) chose its cut and starting positions, from which r²SCAN relaxed it. A reconstruction may have been missed, and no other thickness was tried."], "structure": {"cell": {"a": 6.596, "c": 12.156}, "sites": [["Ni", "1a", 0, 0, 0], ["Ni", "2c", 0, 0, 0.4028], ["Ni", "2d", "1/3", "2/3", 0.0669], ["Ni", "2d", "1/3", "2/3", 0.573], ["Ni", "6g", 0.0335, 0.3577, 0.1949], ["Ni", "6g", 0.0364, 0.7022, 0.6979], ["Ni", "6g", 0.0604, 0.6921, 0.9036], ["Ni", "6g", 0.0792, 0.4127, 0.4047], ["Si", "2c", 0, 0, 0.207], ["Si", "2d", "1/3", "2/3", 0.2734], ["Si", "2d", "1/3", "2/3", 0.7748], ["Si", "3e", 0.3509, 0, 0], ["Si", "3f", 0.682, 0, 0.5]], "relaxed_in": "r²SCAN", "starting_structure": "a measured one from the Crystallography Open Database", "slab": {"atoms": 86, "thickness_A": 11.4, "surface_cell": {"a": 6.6, "b": 12.16, "gamma": 90.0}}}, "values": {"surface_energy_J_per_m2": 2.22, "work_function_eV": 4.94, "tensile_surface_stress_averaged_over_directions_N_per_m": 2.8, "outer_atoms_move_out_from_slab_middle_A": {"Ni": -0.34}}, "ground_state": {"method": "r²SCAN", "program": "dft", "energy_above_hull_meV_per_atom": 2, "magnetic_order": "none"}, "run_times": {"this_property": ["The learned potential PET-OMat, first guess at the structure, which DFT may not use (43 atoms): 10 s on 4 vCPUs (AMD EPYC).", "The learned potential PET-OMat, screening and relaxations of candidate slabs, 4 runs: from 57 s (at most 112 atoms, 1 face) to 4.1 min (at most 141 atoms, 2 faces) on 16 vCPUs, summing to 12 min.", "r²SCAN relaxation in a fixed cell, 5 runs (cell with vacuum): from 38 s (43 atoms, 36 k-points, 5 steps) to 4.3 min (86 atoms, 18 k-points, 5 steps) on 16 vCPUs (AMD EPYC), summing to 14 min.", "r²SCAN single point, 8 runs: from 44 s (43 atoms, 81 k-points, cell with vacuum) to 5.4 min (43 atoms, 540 k-points) on 16 vCPUs (AMD EPYC), summing to 27 min.", "Together these used 14 vCPU-hours.", "These runs were for 5 cuts of its faces together."]}}